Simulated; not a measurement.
{"material": "amorphous Hf₄₀Zr₂₆Al₁₈Ta₁₆ oxide", "family": "amorphous high-κ oxides", "design": {"base": "Hf", "second": "Ta", "second_percent": 16, "third": "Al", "third_percent": 18, "fourth": "Zr", "fourth_percent": 26, "nitrogen": 0}, "nominal_atomic_percent": {"Al": 6.02, "Hf": 13.38, "O": 66.56, "Ta": 5.35, "Zr": 8.7}, "method": "One cell of this glass, which learned potentials quenched from the melt and DFT then relaxed. One cell's values scatter about the glass's. Springs kept the hot anions from pairing. So fast a quench leaves more disorder than a real glass has, and the composition may really crystallise or unmix. VASP then calculated the cells in r²SCAN+rVV10 at one k-point, without spin. A cell counts as relaxed if no force is over 0.15 eV/Å. A learned potential proposes how the ions follow a strain or a field, and directions in which it slides are pinned. That can leave one cell's modulus a fifth too high. The moduli are Voigt's averages, an upper bound. Neighbours are counted within 1.32 times the cation's usual distance to its three nearest anions, and their means are over the cations. The mean bond length averages each kind of bond's median. The formation energy is from the elements' crystals and molecules, whose runs had their own cutoff and k-meshes, with no correction. The electrons' responses are plain r²SCAN's. The spectrum is of independent electrons on a finer mesh, with the empty bands raised by HSE06's shift. Tauc's line is fitted where α is 30,000 to 200,000 per cm, and no gap is given where it ends well below the cells' lowest transitions. The index is at 633 nm, from ε∞ in a finite field, with that spectrum's dispersion.", "check_against_measurements": {"summary": "Against measurements on dense films and bulk glasses of oxides and oxynitrides, this method's mean error, and its root-mean-square error in a change, were: density 1% low and 5% (45 cases); Young's modulus 18% low and 21% (29 cases); index 1% high and 3% (34 cases); dielectric constant κ 3% low and 37% (76 cases); Tauc gap 13% low and 23% (31 cases, and 1 with no value). Over amorphous materials of all sorts, they were 1% high and 2% for 50 bond lengths, and 1% high and 13% for 53 coordination numbers. No formation energy or thermal conductivity was compared.", "properties": {"density": {"bar": "met", "least_change_taken_as_resolved": "12%"}, "Young's modulus": {"bar": "missed, with an error in a change of 21% (23% among films), against a bar of 11% and 64% for predicting no change", "least_change_taken_as_resolved": "26%"}, "refractive index": {"bar": "missed, with an error in a change of 4.1% among films, against a bar of 3.5% and 19% for predicting no change", "least_change_taken_as_resolved": "7%"}, "dielectric constant κ": {"bar": "missed, with an error in a change of 37% (45% among films), against a bar of 15% and 90% for predicting no change", "least_change_taken_as_resolved": "57%"}, "Tauc gap": {"bar": "missed, with an error in a change of 23%, against a bar of 9% and 39% for predicting no change", "least_change_taken_as_resolved": "26%"}, "mean bond length": {"bar": "missed, with an error in a change of 2.7% among films, against a bar of 2% and 22% for predicting no change", "least_change_taken_as_resolved": "4%"}, "mean coordination number": {"bar": "missed, with an error in a change of 13% (15% among films), against a bar of 10% and 69% for predicting no change", "least_change_taken_as_resolved": "17%"}}}, "atoms_in_the_cell": {"Al": 7, "Hf": 14, "O": 69, "Ta": 5, "Zr": 9}, "density_g_per_cm3": 7.075, "youngs_modulus_gpa": 140.993, "mean_coordination": 6.086, "mean_bond_length_angstrom": 2.051, "formation_energy_ev_per_atom": -3.485, "static_dielectric_constant": 16.267, "refractive_index": 2.05, "tauc_gap_ev": 4.93, "bulk_modulus_gpa": 133.839, "shear_modulus_gpa": 53.228, "electronic_dielectric_constant": 4.071, "hse06_gap_between_levels_at_gamma_ev": 4.638, "failures": [], "structure_from_the_learned_potential": {"cubic_cell_side_angstrom": 10.919, "positions_angstrom": {"Al": [[9.044, 9.463, 10.575], [10.215, 8.415, 3.458], [1.292, 10.673, 7.744], [7.346, 7.824, 8.483], [10.572, 4.326, 9.668], [6.507, 3.428, 2.954], [10.585, 8.006, 8.704]], "Hf": [[5.558, 1.306, 7.98], [3.707, 2.602, 5.287], [0.255, 6.951, 1.042], [6.157, 9.532, 0.211], [4.153, 9.908, 4.892], [4.771, 3.785, 10.773], [3.841, 7.893, 1.911], [7.644, 3.529, 9.186], [0.568, 4.883, 4.073], [1.161, 7.687, 6.394], [0.184, 2.367, 6.706], [10.169, 10.499, 5.489], [7.091, 8.516, 5.521], [7.616, 10.85, 2.883]], "O": [[1.021, 0.5, 6.153], [7.462, 10.203, 9.861], [3.191, 0.558, 1.493], [8.576, 9.609, 6.4], [8.875, 9.488, 3.863], [6.172, 9.889, 4.207], [8.969, 1.205, 4.591], [5.59, 3.026, 9.087], [8.53, 6.388, 1.327], [9.06, 5.1, 8.967], [5.031, 10.646, 9.309], [10.297, 6.676, 2.987], [1.016, 1.271, 8.7], [4.236, 7.478, 8.884], [7.05, 0.695, 6.699], [6.633, 4.832, 10.48], [4.795, 3.52, 3.591], [5.39, 2.621, 6.282], [7.637, 3.962, 4.254], [9.688, 0.822, 7.205], [7.498, 6.878, 7.005], [1.472, 7.383, 8.509], [0.316, 2.887, 4.694], [7.299, 4.046, 7.29], [8.855, 1.309, 1.976], [0.163, 9.358, 7.553], [0.437, 3.926, 8.045], [2.444, 2.731, 6.83], [1.427, 6.096, 5.341], [9.339, 3.262, 6.443], [0.539, 1.686, 1.741], [2.239, 7.402, 0.717], [0.482, 5.715, 10.452], [6.769, 5.113, 2.37], [6.533, 9.193, 7.703], [6.797, 7.562, 10.158], [3.115, 9.316, 3.149], [4.367, 0.101, 6.649], [0.972, 3.188, 10.42], [5.102, 8.36, 5.86], [9.427, 2.937, 10.142], [9.877, 3.969, 2.766], [0.194, 0.264, 3.688], [3.299, 4.695, 9.489], [10.42, 8.225, 10.561], [2.535, 3.998, 4.233], [0.358, 8.858, 2.125], [5.918, 0.044, 1.615], [3.955, 6.435, 3.284], [7.692, 7.016, 4.204], [5.878, 7.885, 1.631], [8.119, 9.545, 1.218], [9.664, 5.412, 4.972], [10.317, 6.875, 7.312], [4.1, 9.245, 0.336], [3.471, 3.283, 1.404], [6.557, 1.688, 3.573], [9.715, 10.911, 9.727], [3.717, 0.972, 4.132], [7.495, 1.502, 8.829], [3.56, 1.931, 9.919], [4.52, 5.692, 0.835], [1.197, 10.691, 0.17], [2.617, 9.99, 8.657], [2.76, 8.948, 6.209], [8.876, 8.654, 8.806], [0.14, 8.688, 4.961], [5.969, 2.842, 1.277], [1.556, 5.337, 2.296]], "Ta": [[10.17, 2.042, 3.12], [3.364, 4.761, 2.672], [8.508, 5.598, 3.337], [8.294, 10.704, 8.099], [6.713, 6.314, 0.78]], "Zr": [[2.231, 3.078, 8.869], [10.819, 1.457, 10.614], [4.359, 9.126, 7.758], [7.558, 2.502, 5.741], [1.448, 10.62, 2.208], [8.955, 5.389, 6.928], [3.171, 10.891, 10.385], [2.728, 6.606, 9.777], [4.676, 1.569, 2.316]]}}, "structure_relaxed_by_dft": {"cubic_cell_side_angstrom": 10.9, "positions_angstrom": {"Al": [[9.03, 9.45, 10.563], [10.188, 8.392, 3.452], [1.289, 10.66, 7.731], [7.338, 7.813, 8.462], [10.554, 4.329, 9.652], [6.496, 3.426, 2.95], [10.572, 7.996, 8.688]], "Hf": [[5.536, 1.3, 7.981], [3.694, 2.608, 5.273], [0.245, 6.94, 1.05], [6.136, 9.519, 0.197], [4.144, 9.903, 4.888], [4.769, 3.792, 10.743], [3.834, 7.877, 1.917], [7.635, 3.528, 9.164], [0.569, 4.866, 4.069], [1.162, 7.669, 6.378], [0.18, 2.361, 6.708], [10.155, 10.473, 5.476], [7.079, 8.492, 5.504], [7.594, 10.826, 2.881]], "O": [[1.032, 0.501, 6.137], [7.457, 10.186, 9.846], [3.186, 0.557, 1.486], [8.555, 9.589, 6.378], [8.852, 9.465, 3.855], [6.149, 9.879, 4.203], [8.94, 1.188, 4.578], [5.59, 3.026, 9.068], [8.542, 6.38, 1.323], [9.038, 5.101, 8.954], [5.032, 10.613, 9.324], [10.288, 6.657, 3.0], [1.011, 1.275, 8.678], [4.244, 7.467, 8.895], [7.029, 0.688, 6.684], [6.631, 4.824, 10.464], [4.787, 3.522, 3.588], [5.371, 2.611, 6.281], [7.629, 3.953, 4.247], [9.685, 0.809, 7.187], [7.487, 6.875, 6.981], [1.479, 7.389, 8.488], [0.287, 2.879, 4.692], [7.268, 4.058, 7.271], [8.821, 1.309, 1.962], [0.163, 9.347, 7.528], [0.439, 3.929, 8.032], [2.423, 2.741, 6.806], [1.437, 6.068, 5.339], [9.304, 3.24, 6.471], [0.539, 1.678, 1.742], [2.231, 7.386, 0.728], [0.483, 5.719, 10.42], [6.771, 5.102, 2.355], [6.522, 9.181, 7.69], [6.802, 7.551, 10.137], [3.108, 9.297, 3.149], [4.362, 0.103, 6.652], [0.977, 3.195, 10.4], [5.092, 8.342, 5.855], [9.41, 2.937, 10.12], [9.853, 3.963, 2.75], [0.184, 0.257, 3.68], [3.305, 4.693, 9.466], [10.404, 8.215, 10.537], [2.513, 3.965, 4.208], [0.342, 8.837, 2.117], [5.903, 0.043, 1.611], [3.954, 6.418, 3.285], [7.687, 6.999, 4.196], [5.869, 7.877, 1.631], [8.1, 9.522, 1.222], [9.658, 5.384, 4.97], [10.303, 6.86, 7.298], [4.079, 9.219, 0.344], [3.472, 3.273, 1.384], [6.539, 1.69, 3.576], [9.704, 0.002, 9.718], [3.705, 0.976, 4.124], [7.481, 1.501, 8.809], [3.574, 1.926, 9.883], [4.52, 5.692, 0.836], [1.196, 10.662, 0.171], [2.616, 9.982, 8.634], [2.764, 8.93, 6.196], [8.864, 8.647, 8.78], [0.133, 8.66, 4.951], [5.967, 2.842, 1.273], [1.546, 5.327, 2.284]], "Ta": [[10.139, 2.025, 3.123], [3.358, 4.749, 2.658], [8.509, 5.573, 3.326], [8.283, 10.684, 8.082], [6.713, 6.314, 0.779]], "Zr": [[2.235, 3.082, 8.845], [10.802, 1.466, 10.606], [4.35, 9.091, 7.741], [7.517, 2.5, 5.742], [1.448, 10.592, 2.204], [8.934, 5.382, 6.907], [3.17, 10.871, 10.37], [2.715, 6.599, 9.772], [4.673, 1.564, 2.308]]}}, "run_times": ["melt and quench on the learned potential PET-MAD-S 1.6 (with VASP's single points, to correct its pressure), 6 runs (99 to 104 atoms): 4,705 to 6,306 s each on 4 vCPUs (AMD EPYC).", "r²SCAN+rVV10 relaxation in VASP, 6 runs (99 to 104 atoms): 306 to 815 s each on 16 vCPUs (AMD EPYC, Intel Xeon).", "r²SCAN response to a field in VASP, 4 runs (99 to 104 atoms): 1,422 to 2,282 s each on 16 vCPUs (AMD EPYC, Intel Xeon).", "r²SCAN+rVV10 force constants in VASP, 4 runs (99 to 104 atoms): 561 to 750 s each on 16 vCPUs (AMD EPYC, Intel Xeon).", "r²SCAN+rVV10 elastic constants in VASP, 6 runs (99 to 104 atoms): 919 to 1,283 s each on 16 vCPUs (AMD EPYC, Intel Xeon).", "HSE06 levels in VASP, 4 runs (99 to 104 atoms): 131 to 288 s each on 16 vCPUs (AMD EPYC).", "r²SCAN optical spectrum in VASP, 4 runs (99 to 104 atoms): 530 to 1,411 s each on 16 vCPUs (AMD EPYC, Intel Xeon).", "r²SCAN response to a field in VASP (again, by damped steps, as the Born charges had missed their sum rule) (104 atoms): 3,572 s on 16 vCPUs (AMD EPYC)."]}